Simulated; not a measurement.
{"formula": "Ti4Sb", "space_group": "Imma", "property": "Bader charges", "method": {"name": "r²SCAN, with Bader's analysis of the density", "program": "our DFT code", "known_error": "In our tests on over 100 crystals, our DFT code's and VASP's mean charges of an element differed by 0.01 e in the median, and by about 0.3 e at most, in perchlorates, where our DFT code's match a calculation with all the electrons."}, "notes": ["Sites are numbered by element in the order of the structure's list, and are given only where an element's atoms differ by 0.05 e or more.", "A Bader charge is not an oxidation state: in a salt it's usually smaller, and in an alloy it also counts how the atoms share the space.", "Our own script averages the atoms' charges, and gives any maximum of the density on a bond between two like atoms of a non-metal or metalloid to those atoms.", "Electrons between the atoms, as in an electride, count as an atom's unless the density has a maximum there.", "The values leave out spin–orbit coupling.", "The remaining notes are on the crystal's structure and ground state.", "r²SCAN can give a metal moments that are too large, or that the real one lacks, and can choose the wrong order."], "caution": "The crystal's structure or ground state is in some doubt; see the notes after the results.", "values": {"mean_charges_e": {"Ti": 0.44, "Sb": -1.77}, "charges_of_unlike_sites_e": {"Ti1": 0.47, "Ti2": 0.61, "Ti3": 0.35}, "mean_basin_volumes_Å3": {"Ti": 14.7, "Sb": 28.7}}, "structure": {"cell": {"a": 4.624, "b": 5.585, "c": 13.53}, "sites": [["Ti", "4a", 0, 0, 0], ["Ti", "4e", 0, 0.25, 0.3979], ["Ti", "8h", 0, 0.0121, 0.198], ["Sb", "4e", 0, 0.25, 0.6108]], "relaxed_in": "r²SCAN", "starting_structure": "a calculated one from the Alexandria database"}, "ground_state": {"method": "r²SCAN", "program": "our DFT code", "energy_above_hull_meV_per_atom": 68, "magnetic_order": "ferrimagnetic", "kind_of_order_is_decided_in_this_method": false}, "notes_on_the_results": {"notes": ["The remaining notes are on the crystal's structure and ground state.", "The magnetic order is undecided, since the lowest states are too close to rank with confidence."]}, "run_times": {"this_property": ["Our DFT code, r²SCAN single point with Bader charges (10 atoms, 540 k-points, spin-polarised): 60 s on 16 vCPUs (AMD EPYC)."]}}